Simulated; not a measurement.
{"subject": "A step of wet etching: the Ta–O bond of TaO(OH)₂–OTaO(OH)₂, attacked in water by H₂SO₄, with 3 further water molecules", "context": "The cluster is a free molecule that stands for one site of Ta₂O₅, with no lattice to hold it. A metal starts with at most four neighbours here, fewer than it has in many solids, and so may react far more easily than its film. Its levels include its uptake of water, which is taken to be fast, so they aren't like for like with a nonmetal's. It can take up only the case's own few waters, which it shares with any second metal, so it may still have too few. The etchant is met in hot sulfuric acid. Clusters and etchants are crossed systematically, so this needn't be a workable etch, and one step's rate isn't a film's etch rate.", "cluster_smiles": "[O]=[Ta]([OH])([OH])[O:2][Ta:1](=[O])([OH])[OH]", "etchant_smiles": "[OH:3]S(O)(=O)=O", "numbered_atoms": "1 is the centre, 2 leaves it, and 3 or an atom like it attacks. Protons on N, O, S and halogens are free to move, so the names are of the starting forms.", "total_charge": 0, "method": {"search": "A learned potential (OrbMol-v2), with a correction for the solvent that we fitted to DFT, searched at random for the complexes, intermediates and saddles, with protons passing directly or by way of the other molecules. It kept only paths on which the named etchant breaks the named bond, though a water may bind the centre too, and which leave the cluster's other bonds whole. So an attack by another of the molecules, on another bond or on a capping group may be faster. It also left out structures with a further bridge to a metal, which can be much lower. Most of that search ran on a quicker network that we taught to copy the potential, which then refined the lowest. A second search tried more of the waters on each metal, and other ways of sharing them and their protons, at the minima and saddles of the likelier paths, and a third did so again at those that then seemed to decide the barrier. DFT converged those that seemed clearly lower, and ωB97M-V chose among them. B3LYP-D4 binds each of a metal's ligands about 10 kJ/mol more weakly than ωB97M-V. That, and its liking for H₃O⁺, were then allowed for in choosing those forms, the paths and the side wells. All structures are closed shells, so no path by way of radicals, or of the solid's own electrons and holes, was searched.", "structures_and_vibrations": "B3LYP-D4 in PySCF, in a C-PCM continuum of water with SMD's radii (but at least 2 Å for metals), then converged the lowest candidates, followed each saddle downhill to both its ends by relaxations in short steps, and gave the vibrations, by differences of its forces. Its basis is def2-SVP on H to F, and def2-TZVP on heavier atoms without the main groups' f functions, with diffuse functions on N, chalcogens and halogens. Every structure, vibration and energy here is from DFT or beyond. ", "energies": "Final energies are single points by PySCF, in the def2-TZVPD basis with density fitting, in SMD's continuum of water at 25 °C, with SMD18's radii for Br and I and at least 2 Å for each metal. Elements past Kr have def2's scalar-relativistic core potentials, and there is no other relativity, no spin–orbit coupling and no counterpoise correction. The second continuum is C-PCM, with 1.2 times the van der Waals radii (1.32 Å for H, and at least 2.4 Å for metals) and no surface tensions. The values in a vacuum are on the same structures. There most ions with two or more negative charges don't bind their last electrons, which only the basis holds in. CCSD(T) is a composite estimate of its basis limit in a vacuum, with ωB97M-V's solvation energy added: Hartree–Fock in quadruple zeta, MP2's correlation extrapolated from triple and quadruple zeta (both by PySCF), and Psi4's DLPNO-CCSD(T) less its local MP2 in triple zeta, with its normal cut-offs, but for a tight one on pairs and looser ones on triples. The bases are jun-cc-pV(n+d)Z for H, B to F and Al to Cl, cc-pwCVnZ for the d block, and aug-cc-pwCVnZ less its highest diffuse shell for the heavier p block, with core potentials from Cu on. The d block's outer cores and the heavier p block's d shells are correlated, and other cores are frozen. On 14 small reactions of ours, the local approximation was 0.014 eV (0.6% of their mean size) from canonical CCSD(T) on average, and at most 0.04 eV (3%), and bound every complex a little too weakly.", "charges_and_bond_orders": "Charges, Wiberg's bond orders (both in intrinsic atomic orbitals) and frontier levels are ωB97M-V's in SMD. Atoms are numbered by their lines in that point's own structure, and angles are in degrees.", "free_energies": "A free energy adds to each method's energy the zero-point and thermal terms of a rigid rotor and harmonic oscillator, with Grimme's free-rotor entropy for soft modes, at 1 mol/L. Each state is the lowest arrangement that was found for it, with no symmetry number or entropy of conformers, so values are for one bond. Changes of conformer and of hydrogen bonds, the moves of protons away from an intermediate's centre or within the reactants' and products' complexes, and a metal's uptake of water are all taken to be fast.", "barriers_and_rates": "The barrier is the largest rise in free energy along the path, from the separate reactants, their complex, or any intermediate that is reached before that rise's top. B3LYP-D4, with estimated thermal terms, judges which minima off the path are so reached. But where such a minimum seemed deep enough to raise the barrier, and its way in lay within about 30 kJ/mol of that top, ωB97M-V at 25 °C settles it for all methods. Every method's barrier is along the path that is lowest by ωB97M-V, which needn't be its own lowest. Rates are Eyring's, with no tunnelling or recrossing. The continuum is that of pure water at 25 °C at every temperature, which is a rough stand-in for a hot or concentrated bath, and its own entropy is counted in the energy. Bringing molecules together costs a gas's entropy here, so a barrier from the separate reactants probably grows too fast with temperature, by roughly 15 kJ/mol in 100 K, and these rates give no reliable activation energy."}, "known_errors": "These calculations missed their check against measurements, in every method. On 31 measured rates of molecules in water, ωB97M-V's barriers are 13 kJ/mol (17%) off on average, which is over a hundredfold in rate. It orders 49 of 53 clearly different pairs of molecules' rates rightly, but its differences are about as far off as the measured ones are large. Against 19 etch rates of Si, Ge and their compounds, each taken as one site's barrier, it's 27 kJ/mol (30%) off, and orders only 16 of 21 clear pairs rightly, so it doesn't predict selectivities. Its 22 activation energies are 30 kJ/mol (51%) too low on average. No molecule tested an oxidation, fluoride's attack on Si, or any bond of Si or Ge but Si–O, and nothing tested HfO₂, ZrO₂, a low-k film or any III–V compound but AlN. For metals, ωB97M-V's barriers are 15 kJ/mol (29%) too low on average for eight exchanges on dissolved Al and Ga. Against nine etch rates of metals' oxides they are 44 (54%) too low, and order only 8 of 14 clear pairs rightly. In our own tests, three new searches in place of the one, with an earlier and less thorough way of following them up, moved 102 barriers by 4 kJ/mol (6%) on average, 13 of them by over 10, and by at most 26. Converging and vibrating the structures again in a triple-zeta basis on every atom moved 21 smaller cases' barriers by 1.2 kJ/mol (1.4%) on average, and by at most 4. The forces leave out the grid's response. Adding it, on a finer grid, moved 34 structures' free energies by 0.3 kJ/mol on average (0.4% of a typical barrier), and by at most 3.", "separate_reactants": {"about": "The zero of every level is the cluster alone at 1 mol/L, and the etchant together with its waters at 1 mol/L, each in the continuum. That leaves out the coming together of HSO₄⁻ and H₃O⁺ from a dilute bath, whose free energy is +21 kJ/mol by ωB97M-V at 1 mol/L, from three waters round each. Its metal has taken up no more water there, so the other levels include any that it then binds.", "cluster": {"centre": "Ta6", "centre's_charge": 2.02, "centre's_neighbours": [{"atoms": "Ta6–O5", "group": "O(Ta), which leaves", "length_ang": 1.925, "bond_order": 0.86, "charge": -0.82, "hydrogen_bonds_accepted": 0}, {"atoms": "Ta6–O7", "group": "O", "length_ang": 1.758, "bond_order": 1.72, "charge": -0.82, "hydrogen_bonds_accepted": 0, "angle_from_the_leaving_atom": 108}, {"atoms": "Ta6–O8", "group": "OH", "length_ang": 1.923, "bond_order": 0.92, "charge": -0.82, "hydrogen_bonds_accepted": 0, "angle_from_the_leaving_atom": 110}, {"atoms": "Ta6–O9", "group": "OH", "length_ang": 1.923, "bond_order": 0.91, "charge": -0.82, "hydrogen_bonds_accepted": 0, "angle_from_the_leaving_atom": 110}], "highest_filled_eV": -11.182, "lowest_empty_eV": 0.544}, "etchant_with_its_waters": {"molecules": "HSO₄⁻ + H₃O⁺ + 2 H₂O", "highest_filled_eV": -10.471, "imaginary_modes_counted_as_real_per_cm": ["7i"]}}, "mechanism": "binding first: the metal takes a new group, beside its waters or in place of one, and the bond breaks afterwards", "lowest_path_found": [{"point": "the reactants' complex", "molecules": "Ta₂H₁₂O₁₀²⁺ + SO₄²⁻", "free_energy_at_25_C_kJ_per_mol": {"ωB97M-V": -104.0, "PBE0-D3(BJ)": -85.1, "r²SCAN-D4": -98.2, "LC-ωPBE-D3(BJ)": -106.8, "ωB97M-V in C-PCM": -122.7}, "energy_without_thermal_terms_by_ωB97M-V_kJ_per_mol": -174.6, "centre": "Ta6", "centre's_charge": 2.08, "centre's_neighbours": [{"atoms": "Ta6–O5", "group": "O(Ta), which leaves", "length_ang": 1.872, "bond_order": 1.04, "charge": -0.78, "hydrogen_bonds_accepted": 0}, {"atoms": "Ta6–O7", "group": "OH", "length_ang": 1.872, "bond_order": 1.08, "charge": -0.78, "hydrogen_bonds_accepted": 0, "angle_from_the_leaving_atom": 121}, {"atoms": "Ta6–O9", "group": "OH", "length_ang": 1.907, "bond_order": 0.98, "charge": -0.77, "hydrogen_bonds_accepted": 0, "angle_from_the_leaving_atom": 117}, {"atoms": "Ta6–O15", "group": "OH", "length_ang": 1.946, "bond_order": 0.85, "charge": -0.78, "hydrogen_bonds_accepted": 1, "angle_from_the_leaving_atom": 91}, {"atoms": "Ta6–O16", "group": "OH₂", "length_ang": 2.235, "bond_order": 0.34, "charge": -0.72, "hydrogen_bonds_accepted": 0, "angle_from_the_leaving_atom": 81}]}, {"point": "saddle 1", "what": "Between the two ends of its descents, Ta6–O13 forms and H26 moves from O10 to O15.", "unstable_mode_per_cm": "49i", "that_mode_mostly_changes": ["Ta6–O13"], "free_energy_at_25_C_kJ_per_mol": {"ωB97M-V": -93.4, "PBE0-D3(BJ)": -71.4, "r²SCAN-D4": -89.0, "LC-ωPBE-D3(BJ)": -95.8, "ωB97M-V in C-PCM": -141.9}, "energy_without_thermal_terms_by_ωB97M-V_kJ_per_mol": -165.7, "centre": "Ta6", "centre's_charge": 2.04, "centre's_neighbours": [{"atoms": "Ta6–O5", "group": "O(Ta), which leaves", "length_ang": 1.904, "bond_order": 0.94, "charge": -0.79, "hydrogen_bonds_accepted": 0}, {"atoms": "Ta6–O7", "group": "OH", "length_ang": 1.919, "bond_order": 0.96, "charge": -0.78, "hydrogen_bonds_accepted": 0, "angle_from_the_leaving_atom": 96}, {"atoms": "Ta6–O9", "group": "OH", "length_ang": 1.901, "bond_order": 1.0, "charge": -0.77, "hydrogen_bonds_accepted": 0, "angle_from_the_leaving_atom": 108}, {"atoms": "Ta6–O13", "group": "O(S)", "length_ang": 3.179, "bond_order": 0.05, "charge": -0.99, "hydrogen_bonds_accepted": 1, "angle_from_the_leaving_atom": 75}, {"atoms": "Ta6–O15", "group": "OH", "length_ang": 2.03, "bond_order": 0.66, "charge": -0.82, "hydrogen_bonds_accepted": 1, "angle_from_the_leaving_atom": 139}, {"atoms": "Ta6–O16", "group": "OH", "length_ang": 1.984, "bond_order": 0.76, "charge": -0.8, "hydrogen_bonds_accepted": 1, "angle_from_the_leaving_atom": 87}], "other_changing_bonds": [{"atoms": "O10–H26", "length_ang": 1.038, "bond_order": 0.64}, {"atoms": "O15–H26", "length_ang": 1.505, "bond_order": 0.2}]}, {"point": "intermediate 1", "what": "an intermediate with the bond whole, and a new group other than water on the metal", "molecules": "Ta₂H₁₂SO₁₄", "free_energy_at_25_C_kJ_per_mol": {"ωB97M-V": -141.8, "PBE0-D3(BJ)": -113.3, "r²SCAN-D4": -131.6, "LC-ωPBE-D3(BJ)": -142.9, "ωB97M-V in C-PCM": -196.0}, "energy_without_thermal_terms_by_ωB97M-V_kJ_per_mol": -215.9, "centre": "Ta6", "centre's_charge": 1.99, "centre's_neighbours": [{"atoms": "Ta6–O5", "group": "O(Ta), which leaves", "length_ang": 1.934, "bond_order": 0.84, "charge": -0.79, "hydrogen_bonds_accepted": 0}, {"atoms": "Ta6–O7", "group": "OH", "length_ang": 1.908, "bond_order": 0.98, "charge": -0.76, "hydrogen_bonds_accepted": 0, "angle_from_the_leaving_atom": 100}, {"atoms": "Ta6–O9", "group": "OH", "length_ang": 1.98, "bond_order": 0.76, "charge": -0.81, "hydrogen_bonds_accepted": 1, "angle_from_the_leaving_atom": 84}, {"atoms": "Ta6–O13", "group": "O(S)", "length_ang": 2.06, "bond_order": 0.57, "charge": -0.92, "hydrogen_bonds_accepted": 0, "angle_from_the_leaving_atom": 87}, {"atoms": "Ta6–O15", "group": "OH", "length_ang": 1.917, "bond_order": 0.96, "charge": -0.78, "hydrogen_bonds_accepted": 0, "angle_from_the_leaving_atom": 164}, {"atoms": "Ta6–O16", "group": "OH₂", "length_ang": 2.312, "bond_order": 0.27, "charge": -0.69, "hydrogen_bonds_accepted": 1, "angle_from_the_leaving_atom": 81}]}, {"point": "saddle 2", "what": "Between the two ends of its descents, H26 moves from O13 to O5.", "unstable_mode_per_cm": "978i", "that_mode_mostly_changes": ["O5–H26", "O13–H26"], "free_energy_at_25_C_kJ_per_mol": {"ωB97M-V": -106.2, "PBE0-D3(BJ)": -78.6, "r²SCAN-D4": -101.8, "LC-ωPBE-D3(BJ)": -110.8, "ωB97M-V in C-PCM": -157.8}, "energy_without_thermal_terms_by_ωB97M-V_kJ_per_mol": -169.9, "centre": "Ta6", "centre's_charge": 2.01, "centre's_neighbours": [{"atoms": "Ta6–O5", "group": "O(Ta), which leaves", "length_ang": 2.098, "bond_order": 0.51, "charge": -0.83, "hydrogen_bonds_accepted": 1}, {"atoms": "Ta6–O7", "group": "OH", "length_ang": 1.935, "bond_order": 0.94, "charge": -0.79, "hydrogen_bonds_accepted": 0, "angle_from_the_leaving_atom": 176}, {"atoms": "Ta6–O9", "group": "OH", "length_ang": 1.952, "bond_order": 0.83, "charge": -0.77, "hydrogen_bonds_accepted": 1, "angle_from_the_leaving_atom": 84}, {"atoms": "Ta6–O10", "group": "O(S)", "length_ang": 2.159, "bond_order": 0.44, "charge": -0.94, "hydrogen_bonds_accepted": 0, "angle_from_the_leaving_atom": 82}, {"atoms": "Ta6–O15", "group": "OH", "length_ang": 1.998, "bond_order": 0.71, "charge": -0.81, "hydrogen_bonds_accepted": 1, "angle_from_the_leaving_atom": 89}, {"atoms": "Ta6–O16", "group": "OH", "length_ang": 1.924, "bond_order": 0.95, "charge": -0.78, "hydrogen_bonds_accepted": 0, "angle_from_the_leaving_atom": 91}], "other_changing_bonds": [{"atoms": "O5–H26", "length_ang": 1.22, "bond_order": 0.39}, {"atoms": "O13–H26", "length_ang": 1.211, "bond_order": 0.42}]}, {"point": "intermediate 2", "what": "an intermediate with the bond whole, and a new group other than water on the metal", "molecules": "Ta₂H₁₂SO₁₄", "free_energy_at_25_C_kJ_per_mol": {"ωB97M-V": -112.3, "PBE0-D3(BJ)": -81.4, "r²SCAN-D4": -101.1, "LC-ωPBE-D3(BJ)": -116.6, "ωB97M-V in C-PCM": -164.5}, "energy_without_thermal_terms_by_ωB97M-V_kJ_per_mol": -190.1, "centre": "Ta6", "centre's_charge": 2.01, "centre's_neighbours": [{"atoms": "Ta6–O5", "group": "OH(Ta), which leaves", "length_ang": 2.107, "bond_order": 0.48, "charge": -0.81, "hydrogen_bonds_accepted": 0}, {"atoms": "Ta6–O7", "group": "OH", "length_ang": 1.912, "bond_order": 0.98, "charge": -0.76, "hydrogen_bonds_accepted": 0, "angle_from_the_leaving_atom": 88}, {"atoms": "Ta6–O9", "group": "OH", "length_ang": 1.963, "bond_order": 0.8, "charge": -0.79, "hydrogen_bonds_accepted": 1, "angle_from_the_leaving_atom": 84}, {"atoms": "Ta6–O10", "group": "O(S)", "length_ang": 2.035, "bond_order": 0.62, "charge": -0.91, "hydrogen_bonds_accepted": 0, "angle_from_the_leaving_atom": 83}, {"atoms": "Ta6–O15", "group": "OH₂", "length_ang": 2.18, "bond_order": 0.4, "charge": -0.72, "hydrogen_bonds_accepted": 0, "angle_from_the_leaving_atom": 83}, {"atoms": "Ta6–O16", "group": "OH", "length_ang": 1.866, "bond_order": 1.12, "charge": -0.7, "hydrogen_bonds_accepted": 0, "angle_from_the_leaving_atom": 174}]}, {"point": "saddle 3", "what": "Between the two ends of its descents, H26 moves from O14 to O5.", "unstable_mode_per_cm": "720i", "that_mode_mostly_changes": ["O5–H26", "O14–H26"], "free_energy_at_25_C_kJ_per_mol": {"ωB97M-V": -90.1, "PBE0-D3(BJ)": -63.5, "r²SCAN-D4": -88.4, "LC-ωPBE-D3(BJ)": -92.6, "ωB97M-V in C-PCM": -131.5}, "energy_without_thermal_terms_by_ωB97M-V_kJ_per_mol": -161.1, "note": "By ωB97M-V, with the thermal terms, it lies under a neighbouring minimum, and so is no barrier from that side.", "centre": "Ta6", "centre's_charge": 1.99, "centre's_neighbours": [{"atoms": "Ta6–O5", "group": "OH(Ta), which leaves", "length_ang": 2.328, "bond_order": 0.28, "charge": -0.76, "hydrogen_bonds_accepted": 1}, {"atoms": "Ta6–O7", "group": "OH", "length_ang": 1.91, "bond_order": 0.99, "charge": -0.76, "hydrogen_bonds_accepted": 0, "angle_from_the_leaving_atom": 178}, {"atoms": "Ta6–O9", "group": "OH", "length_ang": 1.895, "bond_order": 1.03, "charge": -0.77, "hydrogen_bonds_accepted": 0, "angle_from_the_leaving_atom": 82}, {"atoms": "Ta6–O13", "group": "O(S)", "length_ang": 2.153, "bond_order": 0.44, "charge": -0.94, "hydrogen_bonds_accepted": 0, "angle_from_the_leaving_atom": 79}, {"atoms": "Ta6–O15", "group": "OH", "length_ang": 1.934, "bond_order": 0.91, "charge": -0.8, "hydrogen_bonds_accepted": 0, "angle_from_the_leaving_atom": 83}, {"atoms": "Ta6–O16", "group": "OH", "length_ang": 1.98, "bond_order": 0.77, "charge": -0.79, "hydrogen_bonds_accepted": 1, "angle_from_the_leaving_atom": 84}], "other_changing_bonds": [{"atoms": "O5–H26", "length_ang": 1.255, "bond_order": 0.37}, {"atoms": "O14–H26", "length_ang": 1.175, "bond_order": 0.46}]}, {"point": "intermediate 3", "what": "an intermediate with the bond whole, and a new group other than water on the metal", "molecules": "Ta₂H₁₂SO₁₄", "free_energy_at_25_C_kJ_per_mol": {"ωB97M-V": -88.1, "PBE0-D3(BJ)": -61.5, "r²SCAN-D4": -83.6, "LC-ωPBE-D3(BJ)": -88.3, "ωB97M-V in C-PCM": -120.2}, "energy_without_thermal_terms_by_ωB97M-V_kJ_per_mol": -169.9, "centre": "Ta6", "centre's_charge": 2.0, "centre's_neighbours": [{"atoms": "Ta6–O5", "group": "OH₂(Ta), which leaves", "length_ang": 2.45, "bond_order": 0.2, "charge": -0.68, "hydrogen_bonds_accepted": 0}, {"atoms": "Ta6–O7", "group": "OH", "length_ang": 1.935, "bond_order": 0.91, "charge": -0.8, "hydrogen_bonds_accepted": 0, "angle_from_the_leaving_atom": 82}, {"atoms": "Ta6–O9", "group": "OH", "length_ang": 1.897, "bond_order": 1.02, "charge": -0.77, "hydrogen_bonds_accepted": 0, "angle_from_the_leaving_atom": 79}, {"atoms": "Ta6–O13", "group": "O(S)", "length_ang": 2.09, "bond_order": 0.53, "charge": -0.93, "hydrogen_bonds_accepted": 0, "angle_from_the_leaving_atom": 78}, {"atoms": "Ta6–O15", "group": "OH", "length_ang": 1.904, "bond_order": 1.0, "charge": -0.76, "hydrogen_bonds_accepted": 0, "angle_from_the_leaving_atom": 180}, {"atoms": "Ta6–O16", "group": "OH", "length_ang": 1.986, "bond_order": 0.75, "charge": -0.79, "hydrogen_bonds_accepted": 1, "angle_from_the_leaving_atom": 84}]}, {"point": "saddle 4", "what": "Between the two ends of its descents, Ta6–O5 breaks.", "unstable_mode_per_cm": "57i", "that_mode_mostly_changes": ["O5–Ta6"], "free_energy_at_25_C_kJ_per_mol": {"ωB97M-V": -81.7, "PBE0-D3(BJ)": -59.2, "r²SCAN-D4": -76.2, "LC-ωPBE-D3(BJ)": -84.2, "ωB97M-V in C-PCM": -117.6}, "energy_without_thermal_terms_by_ωB97M-V_kJ_per_mol": -153.8, "centre": "Ta6", "centre's_charge": 2.05, "centre's_neighbours": [{"atoms": "Ta6–O5", "group": "OH₂(Ta), which leaves", "length_ang": 3.201, "bond_order": 0.04, "charge": -0.7, "hydrogen_bonds_accepted": 0}, {"atoms": "Ta6–O7", "group": "OH", "length_ang": 1.932, "bond_order": 0.91, "charge": -0.8, "hydrogen_bonds_accepted": 0, "angle_from_the_leaving_atom": 71}, {"atoms": "Ta6–O9", "group": "OH", "length_ang": 1.909, "bond_order": 0.97, "charge": -0.77, "hydrogen_bonds_accepted": 0, "angle_from_the_leaving_atom": 84}, {"atoms": "Ta6–O13", "group": "O(S)", "length_ang": 2.055, "bond_order": 0.58, "charge": -0.92, "hydrogen_bonds_accepted": 0, "angle_from_the_leaving_atom": 76}, {"atoms": "Ta6–O15", "group": "OH", "length_ang": 1.889, "bond_order": 1.04, "charge": -0.74, "hydrogen_bonds_accepted": 0, "angle_from_the_leaving_atom": 174}, {"atoms": "Ta6–O16", "group": "OH", "length_ang": 1.962, "bond_order": 0.81, "charge": -0.79, "hydrogen_bonds_accepted": 1, "angle_from_the_leaving_atom": 72}]}, {"point": "the products' complex", "molecules": "TaH₄SO₈⁻ + TaH₈O₆⁺", "free_energy_at_25_C_kJ_per_mol": {"ωB97M-V": -84.5, "PBE0-D3(BJ)": -62.5, "r²SCAN-D4": -76.6, "LC-ωPBE-D3(BJ)": -87.0, "ωB97M-V in C-PCM": -124.2}, "energy_without_thermal_terms_by_ωB97M-V_kJ_per_mol": -157.2, "centre": "Ta6", "centre's_charge": 2.06, "centre's_neighbours": [{"atoms": "Ta6–O5", "group": "OH₂(Ta), which leaves", "length_ang": 3.832, "bond_order": 0, "charge": -0.72, "hydrogen_bonds_accepted": 0}, {"atoms": "Ta6–O7", "group": "OH", "length_ang": 1.922, "bond_order": 0.94, "charge": -0.79, "hydrogen_bonds_accepted": 0}, {"atoms": "Ta6–O9", "group": "OH", "length_ang": 1.942, "bond_order": 0.85, "charge": -0.79, "hydrogen_bonds_accepted": 1}, {"atoms": "Ta6–O13", "group": "O(S)", "length_ang": 2.041, "bond_order": 0.59, "charge": -0.92, "hydrogen_bonds_accepted": 0}, {"atoms": "Ta6–O15", "group": "OH", "length_ang": 1.866, "bond_order": 1.11, "charge": -0.71, "hydrogen_bonds_accepted": 0}, {"atoms": "Ta6–O16", "group": "OH", "length_ang": 1.942, "bond_order": 0.86, "charge": -0.8, "hydrogen_bonds_accepted": 1}]}], "barrier": {"at_25_C_kJ_per_mol": {"ωB97M-V": 60.2, "PBE0-D3(BJ)": 54.2, "r²SCAN-D4": 55.5, "LC-ωPBE-D3(BJ)": 58.7, "ωB97M-V in C-PCM": 80.9}, "range_over_the_methods_kJ_per_mol": 26.7, "that_range_as_percent_of_ωB97M-V's_barrier": 44, "by_ωB97M-V_it_runs": "from intermediate 1 to saddle 4", "its_parts_by_ωB97M-V_kJ_per_mol": {"energy_in_a_vacuum": 27.8, "the_continuum": 34.3, "zero_point_energy": -2.7, "thermal_enthalpy": -1.8, "minus_T_times_entropy": 2.6}, "the_same_rise_by_the_structures'_B3LYP-D4_kJ_per_mol": 60.9}, "rates": [{"celsius": 25, "barrier_by_ωB97M-V_kJ_per_mol": 60.2, "log10_of_the_rate_per_second_with_1_mol_per_L_of_etchant_with_its_parts_together": {"ωB97M-V": 2.3, "PBE0-D3(BJ)": 3.3, "r²SCAN-D4": 3.1, "LC-ωPBE-D3(BJ)": 2.5, "ωB97M-V in C-PCM": -1.4}}, {"celsius": 80, "barrier_by_ωB97M-V_kJ_per_mol": 60.7, "log10_of_the_rate_per_second_with_1_mol_per_L_of_etchant_with_its_parts_together": {"ωB97M-V": 3.9, "PBE0-D3(BJ)": 4.8, "r²SCAN-D4": 4.6, "LC-ωPBE-D3(BJ)": 4.1, "ωB97M-V in C-PCM": 0.8}}, {"celsius": 160, "barrier_by_ωB97M-V_kJ_per_mol": 61.5, "log10_of_the_rate_per_second_with_1_mol_per_L_of_etchant_with_its_parts_together": {"ωB97M-V": 5.5, "PBE0-D3(BJ)": 6.3, "r²SCAN-D4": 6.1, "LC-ωPBE-D3(BJ)": 5.7, "ωB97M-V in C-PCM": 3.0}}], "another_path": {"mechanism": "binding first: the metal takes a new group, beside its waters or in place of one, and the bond breaks afterwards", "points": ["the reactants' complex", "saddle 1", "intermediate 1", "saddle 2", "intermediate 2", {"point": "saddle 5", "what": "Between the two ends of its descents, Ta6–O5 breaks.", "unstable_mode_per_cm": "70i", "that_mode_mostly_changes": ["O5–Ta6"], "free_energy_at_25_C_kJ_per_mol": {"ωB97M-V": -80.2, "PBE0-D3(BJ)": -56.4, "r²SCAN-D4": -74.6, "LC-ωPBE-D3(BJ)": -82.3, "ωB97M-V in C-PCM": -120.4}, "energy_without_thermal_terms_by_ωB97M-V_kJ_per_mol": -149.9, "centre": "Ta6", "centre's_charge": 2.05, "centre's_neighbours": [{"atoms": "Ta6–O5", "group": "OH(Ta), which leaves", "length_ang": 3.212, "bond_order": 0.04, "charge": -0.8, "hydrogen_bonds_accepted": 0}, {"atoms": "Ta6–O7", "group": "OH", "length_ang": 1.92, "bond_order": 0.95, "charge": -0.79, "hydrogen_bonds_accepted": 0, "angle_from_the_leaving_atom": 71}, {"atoms": "Ta6–O9", "group": "OH", "length_ang": 1.913, "bond_order": 0.96, "charge": -0.78, "hydrogen_bonds_accepted": 0, "angle_from_the_leaving_atom": 86}, {"atoms": "Ta6–O13", "group": "O(S)", "length_ang": 2.057, "bond_order": 0.58, "charge": -0.92, "hydrogen_bonds_accepted": 0, "angle_from_the_leaving_atom": 76}, {"atoms": "Ta6–O15", "group": "OH", "length_ang": 1.889, "bond_order": 1.04, "charge": -0.74, "hydrogen_bonds_accepted": 0, "angle_from_the_leaving_atom": 173}, {"atoms": "Ta6–O16", "group": "OH", "length_ang": 1.965, "bond_order": 0.8, "charge": -0.79, "hydrogen_bonds_accepted": 1, "angle_from_the_leaving_atom": 71}]}, "the products' complex"], "barrier_at_25_C_kJ_per_mol": {"ωB97M-V": 61.6, "PBE0-D3(BJ)": 57.0, "r²SCAN-D4": 57.0, "LC-ωPBE-D3(BJ)": 60.6, "ωB97M-V in C-PCM": 78.2}}, "other_minima": [{"point": "intermediate 4", "what": "an intermediate with the bond whole, and a new group other than water on the metal", "molecules": "Ta₂H₁₀SO₁₃ + H₂O", "free_energy_at_25_C_kJ_per_mol": {"ωB97M-V": -138.5, "PBE0-D3(BJ)": -108.6, "r²SCAN-D4": -126.6, "LC-ωPBE-D3(BJ)": -136.2, "ωB97M-V in C-PCM": -198.5}, "energy_without_thermal_terms_by_ωB97M-V_kJ_per_mol": -213.2, "centre": "Ta6", "centre's_charge": 1.98, "centre's_neighbours": [{"atoms": "Ta6–O5", "group": "O(Ta), which leaves", "length_ang": 1.939, "bond_order": 0.8, "charge": -0.79, "hydrogen_bonds_accepted": 0}, {"atoms": "Ta6–O7", "group": "OH", "length_ang": 1.968, "bond_order": 0.8, "charge": -0.79, "hydrogen_bonds_accepted": 1, "angle_from_the_leaving_atom": 84}, {"atoms": "Ta6–O9", "group": "OH", "length_ang": 1.897, "bond_order": 1.03, "charge": -0.77, "hydrogen_bonds_accepted": 0, "angle_from_the_leaving_atom": 93}, {"atoms": "Ta6–O12", "group": "O(S)", "length_ang": 2.282, "bond_order": 0.32, "charge": -0.96, "hydrogen_bonds_accepted": 1, "angle_from_the_leaving_atom": 81}, {"atoms": "Ta6–O14", "group": "O(S)", "length_ang": 2.15, "bond_order": 0.46, "charge": -0.94, "hydrogen_bonds_accepted": 0, "angle_from_the_leaving_atom": 87}, {"atoms": "Ta6–O15", "group": "OH", "length_ang": 1.907, "bond_order": 0.98, "charge": -0.77, "hydrogen_bonds_accepted": 0, "angle_from_the_leaving_atom": 168}]}], "net_reaction": {"about": "That bond's reaction with the neutral reagent, between separate molecules in the continuum with no explicit water, each at 1 mol/L but for water, which is pure. The form of O=S(=O)(O)[O][Ta](=[O])([OH])[OH] that is used has O(S) and OH(Ta) in place of the named form's O(Ta) and OH(S), since none was found that is clearly lower by ωB97M-V. Against eight measured equilibria, ωB97M-V's net reactions are 28 kJ/mol (109%) too favourable for the four in which HF replaces a borate's OH, and 6 (47%) off on average for the rest.", "smiles": "O=S(=O)(O)O + [O]=[Ta]([OH])([OH])[O][Ta](=[O])([OH])[OH] >> O=S(=O)(O)[O][Ta](=[O])([OH])[OH] + [O]=[Ta]([OH])([OH])[OH]", "free_energy_at_25_C_kJ_per_mol": {"ωB97M-V": -11.3, "PBE0-D3(BJ)": -10.0, "r²SCAN-D4": -9.9, "LC-ωPBE-D3(BJ)": -15.3, "CCSD(T)": 8.6, "ωB97M-V in C-PCM": 19.6}, "energy_without_thermal_terms_by_ωB97M-V_kJ_per_mol": 6.5}, "other_saddles_or_held_points": {"about": "These are the structures' own B3LYP-D4 energies, with no thermal terms, above the reactants' complex. None is on the paths above.", "list": [{"between": ["intermediate 4", "intermediate 1"], "is_a_saddle": true, "energy_kJ_per_mol": -8.6, "changing_bonds_ang": ["Ta–O 3.03"]}, {"between": ["intermediate 4", "an intermediate with the bond whole, and a new group other than water on the metal"], "is_a_saddle": true, "energy_kJ_per_mol": 33.6, "changing_bonds_ang": ["O–H 1.29", "O–H 1.15", "O–H 1.02", "O–H 1.58"]}, {"between": ["the products' complex", "an intermediate with the bond whole, and a new group other than water on the metal"], "is_a_saddle": false, "energy_kJ_per_mol": 38.4, "changing_bonds_ang": ["O–Ta 3.74"]}]}, "starts_in_the_search": 10480, "series": ["MO(OH)₂–OMO(OH)₂, in which what changes is the element M", "TaO(OH)₂–OTaO(OH)₂ with each etchant"], "structures_ang": {"the separate cluster": ["O -0.142 1.440 -2.378", "Ta -0.532 1.682 -0.681", "O -2.404 2.093 -0.513", "O 0.510 3.146 0.005", "O -0.118 0.062 0.274", "Ta 0.558 -1.716 0.570", "O 1.246 -2.305 -0.937", "O -0.866 -2.887 1.118", "O 1.922 -1.690 1.924", "H -3.028 2.115 -1.255", "H 1.171 3.635 -0.509", "H -1.169 -3.655 0.610", "H 2.852 -1.922 1.772"], "the reactants' complex": ["O 3.251 -1.659 -0.516", "Ta 1.765 -1.021 0.541", "O 2.570 -1.469 2.207", "O 0.538 -2.438 0.364", "O 0.417 0.223 1.304", "Ta -0.729 1.650 0.908", "O -1.631 1.727 -0.731", "O 1.015 -0.337 -1.437", "O -1.433 2.633 2.383", "O -1.989 -1.914 -0.238", "S -2.285 -1.628 -1.694", "O -2.903 -0.273 -1.776", "O -3.188 -2.644 -2.234", "O -0.988 -1.628 -2.429", "O 0.780 2.779 0.421", "O -2.253 0.097 1.420", "O 2.782 0.942 0.339", "H 3.465 -1.306 2.542", "H -0.433 -2.321 0.139", "H 0.210 -0.817 -1.829", "H -2.271 3.125 2.374", "H 0.898 0.613 -1.599", "H -2.122 0.959 -1.182", "H 0.727 3.614 -0.070", "H -3.179 0.391 1.425", "H -2.207 -0.705 0.806", "H 3.520 -1.387 -1.406", "H 3.471 1.043 -0.338", "H 2.202 1.750 0.309"], "saddle 1": ["O 0.716 0.618 -3.458", "Ta 0.614 -0.772 -2.155", "O -0.544 -1.967 -3.133", "O 2.255 -1.659 -2.582", "O 1.258 0.318 -0.663", "Ta 1.095 1.534 0.793", "O 2.369 0.662 1.934", "O 0.383 -2.214 -0.495", "O 2.133 3.078 0.404", "O -2.136 0.381 2.598", "S -1.884 -1.036 1.955", "O -2.621 -1.074 0.686", "O -0.424 -1.099 1.725", "O -2.369 -2.008 2.915", "O -0.018 1.782 2.473", "O -0.652 2.070 0.022", "O -1.331 -0.001 -1.443", "H -1.488 -2.147 -3.014", "H 2.636 -2.449 -2.170", "H 0.093 -1.838 0.388", "H 1.850 3.742 -0.246", "H -0.146 -3.011 -0.663", "H 2.350 0.209 2.789", "H 0.459 1.617 3.301", "H -1.366 2.442 0.560", "H -1.292 0.983 2.547", "H 1.082 1.507 -3.325", "H -1.830 -0.539 -0.774", "H -1.194 0.873 -0.970"], "intermediate 1": ["O 1.668 -1.037 3.294", "Ta 0.389 -1.010 1.861", "O -1.048 -0.079 2.697", "O -0.183 -2.830 2.075", "O -0.297 -0.725 0.089", "Ta -0.386 -0.230 -1.778", "O -1.220 -1.791 -2.492", "O 2.128 -1.663 0.602", "O 1.517 -0.776 -1.806", "O -1.801 2.660 0.092", "S -2.789 1.594 -0.196", "O -3.002 0.733 0.976", "O -2.152 0.723 -1.312", "O -4.033 2.119 -0.735", "O -0.233 0.708 -3.442", "O 0.408 1.760 -0.908", "O 1.362 0.992 1.482", "H -1.784 0.268 2.127", "H -0.927 -3.226 1.594", "H 3.029 -1.488 0.916", "H 2.079 -0.602 -2.575", "H 2.064 -1.353 -0.350", "H -1.502 -2.562 -1.975", "H 0.123 1.514 -3.839", "H -0.365 2.288 -0.535", "H 0.877 2.332 -1.537", "H 2.577 -0.742 3.447", "H 2.316 1.058 1.645", "H 1.186 1.365 0.583"], "saddle 2": ["O -2.028 -2.417 -1.129", "Ta -0.739 -1.936 0.207", "O -1.171 -3.353 1.402", "O 0.852 -2.587 -0.606", "O -0.459 -0.098 -0.509", "Ta 0.096 1.848 0.043", "O 0.735 3.607 0.539", "O 0.579 -1.267 1.870", "O -1.356 1.691 1.339", "O 1.612 1.498 -1.453", "S 1.817 0.373 -2.454", "O 2.564 -0.710 -1.813", "O 0.403 -0.124 -2.763", "O 2.429 0.892 -3.656", "O 1.488 1.056 1.238", "O -0.900 2.592 -1.426", "O -2.223 -0.785 1.372", "H -1.400 -3.526 2.326", "H 1.539 -2.021 -1.031", "H 1.018 -0.367 1.713", "H -1.474 2.330 2.060", "H 0.182 -1.242 2.755", "H 1.384 3.741 1.246", "H 2.435 1.078 1.039", "H -0.667 2.865 -2.324", "H -0.148 -0.180 -1.686", "H -2.081 -2.022 -2.013", "H -2.006 0.189 1.473", "H -2.481 -1.126 2.243"], "intermediate 2": ["O -2.248 -2.319 -0.579", "Ta -0.642 -2.013 0.487", "O -0.827 -3.627 1.418", "O 0.735 -2.526 -0.719", "O -0.586 -0.125 -0.558", "Ta -0.055 1.887 -0.229", "O -1.511 2.388 -1.363", "O 0.574 -1.168 1.830", "O -1.036 1.654 1.455", "O 1.247 1.533 -1.752", "S 2.339 0.520 -2.221", "O 3.243 0.352 -1.068", "O 1.644 -0.732 -2.552", "O 2.986 1.124 -3.372", "O 1.584 1.000 0.902", "O 0.588 3.610 0.091", "O -2.041 -0.790 1.731", "H -1.017 -4.420 1.930", "H 1.128 -1.910 -1.391", "H 1.275 0.142 1.349", "H -0.686 2.017 2.285", "H 0.267 -0.997 2.733", "H -2.141 1.805 -1.814", "H 2.356 0.751 0.326", "H 1.076 4.414 0.303", "H -0.669 -0.301 -1.510", "H -2.852 -1.633 -0.898", "H -2.971 -0.808 1.453", "H -1.758 0.173 1.733"], "saddle 3": ["O 0.304 -3.135 -0.871", "Ta -0.606 -2.088 0.445", "O -2.155 -1.578 -0.693", "O -1.345 -3.562 1.391", "O 0.302 -0.326 -0.721", "Ta -0.375 1.897 -0.576", "O -0.866 3.738 -0.434", "O -1.692 -0.635 1.698", "O -2.076 1.128 -0.903", "O 2.311 0.794 1.821", "S 2.754 1.143 0.466", "O 4.070 1.724 0.388", "O 1.727 2.077 -0.148", "O 2.690 -0.114 -0.404", "O 0.260 1.955 -2.402", "O -0.393 1.558 1.375", "O 0.796 -1.636 1.656", "H -2.213 -2.020 -1.555", "H -2.122 -4.092 1.153", "H -2.615 -0.479 1.438", "H -2.242 0.147 -0.885", "H -1.235 0.271 1.688", "H -0.860 4.363 -1.176", "H 1.175 1.934 -2.715", "H 0.434 1.459 1.885", "H 1.551 -0.322 -0.603", "H 0.967 -2.853 -1.519", "H 0.156 -0.530 -1.661", "H 1.296 -0.819 1.861"], "intermediate 3": ["O 0.162 -3.195 -0.983", "Ta -0.723 -2.162 0.357", "O -2.191 -1.520 -0.812", "O -1.570 -3.608 1.238", "O 0.302 -0.344 -0.865", "Ta -0.323 2.002 -0.535", "O 0.309 2.130 -2.360", "O -1.739 -0.678 1.611", "O -2.005 1.217 -0.927", "O 2.186 0.613 1.832", "S 2.753 1.064 0.539", "O 3.998 1.790 0.686", "O 1.717 2.025 -0.082", "O 2.850 -0.080 -0.396", "O -0.816 3.823 -0.278", "O -0.411 1.485 1.381", "O 0.723 -1.715 1.493", "H -2.234 -1.920 -1.695", "H -1.249 -4.047 2.042", "H -2.663 -0.497 1.371", "H -2.200 0.244 -0.939", "H -1.257 0.223 1.608", "H 1.224 2.097 -2.675", "H -0.789 4.488 -0.984", "H 0.422 1.310 1.866", "H 1.310 -0.398 -0.792", "H 0.863 -2.940 -1.601", "H 0.102 -0.503 -1.805", "H 1.247 -0.905 1.704"], "saddle 4": ["O 0.810 -3.594 -0.486", "Ta -0.408 -2.388 0.395", "O -1.761 -2.412 -0.980", "O -1.211 -3.620 1.626", "O 0.340 -0.700 -0.910", "Ta -0.354 2.406 -0.565", "O 0.236 2.077 -2.375", "O -1.705 -0.770 1.220", "O -2.134 1.830 -0.942", "O 2.069 0.836 1.774", "S 2.677 1.314 0.510", "O 3.905 2.053 0.716", "O 1.646 2.296 -0.107", "O 2.813 0.206 -0.452", "O -0.593 4.277 -0.459", "O -0.516 1.563 1.198", "O 0.860 -1.621 1.580", "H -2.187 -1.697 -1.475", "H -1.922 -4.242 1.403", "H -2.590 -0.688 0.831", "H -2.507 0.935 -0.905", "H -1.303 0.153 1.238", "H 1.120 1.753 -2.607", "H -0.897 4.733 0.345", "H 0.317 1.353 1.677", "H 1.303 -0.453 -0.834", "H 0.568 -4.115 -1.267", "H 0.122 -0.736 -1.854", "H 1.301 -0.749 1.706"], "the products' complex": ["O 0.254 -3.964 0.110", "Ta -0.709 -2.387 0.655", "O -2.151 -2.471 -0.621", "O -1.726 -3.133 2.107", "O 0.258 -1.315 -1.051", "Ta -0.106 2.480 -0.670", "O 0.634 4.160 -1.241", "O -1.636 -0.392 1.064", "O -0.541 1.143 -2.011", "O 2.301 0.607 1.357", "S 2.816 0.795 -0.022", "O 4.098 1.470 -0.055", "O 1.785 1.715 -0.726", "O 2.805 -0.473 -0.763", "O -1.844 3.137 -0.497", "O -0.092 1.843 1.164", "O 0.724 -1.631 1.649", "H -2.425 -1.888 -1.343", "H -1.407 -3.212 3.019", "H -2.396 -0.128 0.521", "H -1.419 1.163 -2.425", "H -1.075 0.419 1.185", "H 1.594 4.299 -1.293", "H -2.763 3.326 -0.272", "H 0.765 1.466 1.482", "H 1.221 -1.094 -0.958", "H -0.098 -4.600 -0.533", "H -0.161 -0.505 -1.429", "H 1.295 -0.830 1.598"], "saddle 5": ["O 0.558 -3.518 -1.093", "Ta -0.569 -2.225 -0.221", "O -2.074 -2.399 -1.397", "O -1.116 -3.479 1.142", "O 0.280 -0.697 -1.035", "Ta -0.400 2.425 -0.707", "O 0.175 2.100 -2.509", "O -1.816 -0.726 0.836", "O -2.214 1.913 -1.039", "O 1.969 0.738 1.596", "S 2.621 1.313 0.390", "O 3.815 2.069 0.707", "O 1.590 2.305 -0.204", "O 2.826 0.270 -0.624", "O -0.581 4.302 -0.605", "O -0.593 1.555 1.045", "O 0.892 -1.700 1.360", "H -2.886 -1.870 -1.363", "H -0.868 -3.673 2.056", "H -1.397 0.180 0.988", "H -2.671 1.097 -0.782", "H -2.244 -1.002 1.661", "H 0.890 1.511 -2.795", "H -0.916 4.771 0.179", "H 0.237 1.304 1.510", "H 0.812 -2.069 2.253", "H 1.152 -3.283 -1.823", "H 1.221 -0.414 -0.971", "H 1.308 -0.796 1.446"], "intermediate 4": ["O 1.298 1.694 1.946", "Ta -0.474 1.062 1.563", "O -0.737 -0.216 2.959", "O -1.502 2.510 2.315", "O 0.074 -0.231 0.272", "Ta 0.260 -1.150 -1.425", "O -1.601 -0.581 -1.714", "O -2.394 0.597 0.530", "O 0.200 -2.868 -0.622", "O 3.465 0.723 -2.720", "S 2.557 0.594 -1.603", "O 1.110 0.882 -2.019", "O 2.927 1.388 -0.440", "O 2.383 -0.883 -1.206", "O 0.466 -1.700 -3.239", "O -0.140 -2.829 2.121", "O -0.359 2.406 -0.280", "H -0.526 -1.164 2.773", "H -2.247 3.064 2.046", "H -2.263 0.185 -0.373", "H 0.087 -2.944 0.362", "H -3.056 1.302 0.444", "H -2.035 -0.683 -2.574", "H 0.529 -1.509 -4.183", "H 0.671 -3.144 2.553", "H -0.825 -3.456 2.406", "H 1.972 1.630 1.236", "H 0.194 2.014 -0.998", "H -0.033 3.308 -0.130"]}, "run_times": ["search by a learned potential (OrbMol-v2) plus a model of solvation (29 atoms): 943 s on 32 vCPUs (AMD EPYC).", "convergence of saddles, with the descents to their ends, by B3LYP-D4 in C-PCM water, in PySCF, 10 runs (29 atoms): 773 to 1,584 s each on 16 vCPUs (AMD EPYC, Intel Xeon).", "relaxation of the lowest candidates by B3LYP-D4 in C-PCM water, in PySCF, 6 runs (29 atoms): 502 to 1,380 s each on 16 vCPUs (AMD EPYC).", "search by a learned potential (OrbMol-v2) plus a model of solvation, 9 runs (12 to 29 atoms): 58 to 2,967 s each on 16 vCPUs (AMD EPYC, Intel Xeon).", "vibrations by B3LYP-D4 in C-PCM water, in PySCF, 12 runs (29 atoms): 1,242 to 2,528 s each on 32 vCPUs (AMD EPYC, Intel Xeon).", "def2-TZVPD single points in PySCF, in four functionals in SMD water, and in ωB97M-V also in C-PCM and a vacuum, 14 runs (29 atoms): 1,282 to 2,611 s each on 8 vCPUs (AMD EPYC, Intel Xeon).", "relaxation of the lowest candidates by B3LYP-D4 in C-PCM water, in PySCF, 3 runs (12 to 13 atoms): 449 to 719 s each on 8 vCPUs (AMD EPYC, Intel Xeon).", "vibrations by B3LYP-D4 in C-PCM water, in PySCF, 5 runs (12 to 16 atoms): 154 to 232 s each on 16 vCPUs (AMD EPYC, Intel Xeon).", "relaxation of the lowest candidates by B3LYP-D4 in C-PCM water, in PySCF, 4 runs (7 to 16 atoms): 51 to 240 s each on 4 vCPUs (AMD EPYC).", "def2-TZVPD single points in PySCF, in four functionals in SMD water, and in ωB97M-V also in C-PCM and a vacuum, 7 runs (7 to 16 atoms): 83 to 367 s each on 4 vCPUs (AMD EPYC).", "search by a learned potential (OrbMol-v2) plus a model of solvation, 2 runs (7 to 8 atoms): 141 to 170 s each on 4 vCPUs (AMD EPYC).", "vibrations by B3LYP-D4 in C-PCM water, in PySCF, 2 runs (7 to 8 atoms): 86 to 147 s each on 4 vCPUs (AMD EPYC)."]}